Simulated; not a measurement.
{"formula": "FrSc(SeO4)2", "space_group": "P-3", "property": "point defect", "of": {"defect": "Mg on Sc's site"}, "method": {"name": "r²SCAN supercell at one k-point, searched from several starting structures in PBEsol, relaxed in VASP, given its energies by single points in our DFT code, corrected for its size, and set against HSE06's band edges", "program": "VASP 6.6.1 for the supercells' structures, with our DFT code for their energies, our DFT code for the band edges and the permittivity, and pydefect 0.10.1 for the correction", "known_error": "Twenty-four acceptors' levels were 0.26 eV from measured ones on average, and mostly too deep, and localised holes were up to 0.8 eV too deep; formation energies were 0.5 eV off for Schottky and Frenkel pairs, nearly all in halides, and a like calculation of neutral oxygen vacancies was 0.8 eV off. All those tests but the oxygen vacancies' had VASP's energies for the supercells, and not our DFT code's. The cells weren't relaxed again in our DFT code, which would usually change the energies only slightly. A capture's relaxation and emission peak are more sensitive to that."}, "notes": ["Charges from +3 to −1 were calculated, in a supercell of 48 atoms whose images lie 10.5 Å apart. There, at one mean-value k-point, away from Γ, VASP relaxed 17 defect structures with PBEsol, and then, with r²SCAN, the best at each charge that the defect held. A relaxation stops, often at its first step in the second functional, once it is predicted to gain under 4 meV more in the first or 8 meV in the second, and that gain is counted. One that runs out of steps may have up to 50 meV left. The size correction (after Kumagai and Oba) uses a static permittivity of 7.2 to 7.3 by axis.", "The remaining notes are on the crystal's structure and ground state.", "Nearly all the compounds of Fr from which the hull is built are copies of like elements' compounds, so a missing competing phase is likelier than usual.", "The gap in r²SCAN is typically 20 to 30% too narrow, by our tests."], "caution": "Some of these results are doubtful; see the notes after them.", "structure": {"cell": {"a": 5.263, "c": 9.144}, "sites": [["Fr", "1a", 0, 0, 0], ["Sc", "1b", 0, 0, 0.5], ["Se", "2d", "1/3", "2/3", 0.304], ["O", "2d", "1/3", "2/3", 0.1271], ["O", "6g", 0.0678, 0.3486, 0.3646]], "relaxed_in": "r²SCAN", "starting_structure": "a guess, made by putting other elements into another crystal's structure, with its cell estimated from like compounds, by learned potentials and a fit to DFT's volumes"}, "values": {"host_band_gap_eV": 6.21, "stable_charges": [0, -1], "further_charges_may_be_stable": true, "transition_levels": [{"charges": "0/-1", "above_valence_band_eV": 2.02, "below_conduction_band_eV": 4.19, "kind": "hole localised at the defect"}], "formation_energy_with_fermi_level_at_valence_band_top_eV": {"+1": null, "0": 1.15, "-1": 3.17}, "formation_energy_with_fermi_level_in_mid_gap_eV": 0.07, "growth_for_these_energies": {"chemical_potentials_from_elements_at_0_K_eV": {"Mg": -6.05, "Sc": -9.36}, "in_equilibrium_with": ["solid Fr₂SeO₄ (structure by analogy)", "solid MgSeO₃ (structure by analogy)", "solid MgSe₂O₅ from the Materials Project", "solid FrSc(SeO₃)₂ (structure by analogy)"]}, "unpaired_electrons": {"0": 1, "-1": 0}, "capture_of_a_carrier": {"charge_before": 0, "captures": "electron", "zero_phonon_line_eV": 4.19, "relaxation_energy_eV": 1.47, "mean_phonon_energy_meV": 57, "huang_rhys_factor": 25.8, "classical_barrier_to_nonradiative_capture_eV": 1.26, "emission_peak_if_radiative_eV": 2.72, "emission_width_at_300_K_eV": 0.76}}, "ground_state": {"method": "r²SCAN", "program": "our DFT code", "energy_above_hull_meV_per_atom": 0, "magnetic_order": "none"}, "notes_on_the_results": {"notes": ["Aligned by the mean electrostatic potential, HSE06's valence-band top lies 0.83 eV below r²SCAN's, and its conduction-band bottom 0.55 eV above r²SCAN's, whose gap is 4.83 eV with the supercell's settings. These values leave out spin–orbit coupling, which narrows the ground state's gap by 0.04 eV. Unless it is said below, a deep level stays put while those edges move, so its depth changes by that edge's shift.", "The formation energies and levels are from single points in our DFT code with r²SCAN, at the same k-point, on the structures that VASP relaxed: the perfect cell's and the defect's at charges of +1, 0 and −1, and also as the trapped hole distorts it. The elements' energies are our DFT code's too, as the chemical potentials are. The structures, the spins, the orbitals that decide which states count and the relaxation that follows a capture are VASP's. So are r²SCAN's own gap and band edges above, and the energy by which the perfect crystal traps a carrier, which therefore compares only roughly with the energies here.", "At the level (0/−1) the hole is localised on a pair of O that were 2.69 Å apart. Its energy is taken from the orbital that it empties, in the distorted cell with that orbital filled, since r²SCAN would spread it out, and moves with the valence-band top from r²SCAN to HSE06. It isn't known whether the defect can turn positive, since no starting structure put a second hole into the first one's distortion.", "At a charge of −1, it has 6 O at 2.08 Å, where Sc had 6 O at 2.09 Å. At a charge of 0 the defect has the localised hole. It is shared by two O, which close from 2.69 to 2.40 Å and hold 48% and 45% of its orbital.", "At a charge of +1 it or the atoms near it can rearrange, but the best such structure that was found didn't come out stable: it has 6 O at 1.96 to 2.34 Å, where Sc had 6 O at 2.09 Å, and lies 0.5 Å off the site, and 2 O atoms have moved 1.1 to 1.4 Å off their sites, and two O have formed a bond of 1.46 Å.", "By these energies the crystal can't form from O₂ at 1000 K and 1 bar (−1.10 eV for O), so the growth that needs the least of that gas is taken, whether or not it is the best.", "At a charge of 0 the defect can capture an electron from the conduction-band bottom, which frees 4.19 eV. The atoms then move, by 5.6 amu^½ Å in mass-weighted distance, and give 1.47 eV to phonons, so the emission peaks at 2.72 eV. Of that relaxation, 0.37 eV is the correction for the cell's size, mostly for the ions' polarisation beyond it. The motion and its forces are only those within the cell. By the forces that set off that motion, the phonons' mean energy is 57 meV, and so the Huang–Rhys factor is 26. That makes the band 0.68 eV wide at half its height in the cold, and 0.76 eV at 300 K. The two states' parabolas cross 1.3 eV up, which is the classical barrier to capture without light. Any error in HSE06's gap passes into these energies. Stiff modes rule the phonons' mean energy, so the Huang–Rhys factor is a lower bound. The electron is taken from its band's edge, though by this method it first traps itself in this crystal, by 1.53 eV, which would lower the zero-phonon line by as much. In our tests in GaN, this method's emission peaks were 0.15 to 0.9 eV too low.", "By this method a hole also traps itself in the perfect crystal, by 1.12 eV, so no more than the rest of its depth binds it to the defect.", "With the Fermi level less than 3.04 eV below the conduction-band bottom its energy is below zero, so it would form until it had pushed the Fermi level back.", "Only the nearest neighbours are listed, so longer bonds may be left out. HSE06 often makes so wide a gap too narrow, by a few tenths of an eV or, in the widest, by over 2 eV, so levels may lie further from one edge or both than is given, and one just inside the true gap may be missed. The edges' error also passes into the formation energies of charged states, and of those with a shallow or localised carrier.", "With two or more holes, this defect may have a lower structure than the search found, since two O atoms can then bond, and not every pair was tried. So the values that this is likeliest to change aren't given, and the others are for the structures that were found."]}, "run_times": {"this_property": ["Our DFT code, r²SCAN single point, 6 runs: from 10 s (12 atoms, 48 k-points) to 1.8 min (48 atoms, 1 k-point, spin-polarised) on 4 vCPUs (Intel Xeon), summing to 5.2 min.", "Our DFT code, HSE06 single point (12 atoms, 32 k-points): 19 s on 16 vCPUs (AMD EPYC).", "Our DFT code, r²SCAN single point with band energies, 2 runs (12 atoms, 144 k-points): 18 s (bands at 4 k-points) and 22 s (bands at 14 k-points) on 4 vCPUs (Intel Xeon).", "Our DFT code, r²SCAN DFPT Γ-point phonons, permittivity and Born charges with their ground state (12 atoms, 48 k-points, 4×4×4 k-mesh for the field's response in a reduced basis, 128-point k-mesh for the sum of the electric susceptibility): 4.0 min on 16 vCPUs (Intel Xeon).", "pydefect, finite-size charge corrections, 25 runs: 1 to 4 s each on 4 vCPUs, summing to 51 s.", "Its runs, timed or not, include those on the perfect crystal, and any on an element, but not those behind its hull of competing phases."]}}